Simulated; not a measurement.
{"formula": "ZnGeAs2", "space_group": "P-4m2", "property": "optical response and colour of a metal", "method": {"name": "r²SCAN", "program": "dft", "known_error": "In our tests on 21 metals, its reflectance near 633 nm missed the measured one by 4 percentage points in the median, but by 19 to 28 in copper, TiN and AuAl₂, and in an earlier test by 38 in VN."}, "notes": ["The spectrum is that of independent particles, without local fields or spin–orbit coupling. The free electrons' damping isn't calculated, but taken as 0.1 eV. The transitions between bands are smeared by 0.1 eV, and their lifetimes, which would smooth peaks and dips, are left out.", "A reflectance is a flat surface's at normal incidence, and the colour is that of its mirror reflection in daylight. They and ε are means over polarisations. The film is free-standing and has that mean ε, and the sunlight is AM1.5G. The sphere is far smaller than the wavelength, and a value for a range is a mean over photon energy. The dip is the lowest clear local minimum from 390 to 750 nm, and its place is only rough."], "caution": "Some of these results are doubtful; see the notes after them.", "structure": {"cell": {"a": 3.98, "c": 5.685}, "sites": [["Zn", "1a", 0, 0, 0], ["Ge", "1c", 0.5, 0.5, 0.5], ["As", "2g", 0, 0.5, 0.2435]], "relaxed_in": "r²SCAN", "starting_structure": "a calculated one from the Materials Project"}, "values": {"unscreened_plasma_energy_of_free_electrons_eV": null, "polarisation_of_plasmon_and_onset": "none, as they are those of the mean ε", "lowest_plasmon_eV": null, "interband_onset_eV": null, "reflectance_percent": {"450 nm": 35, "550 nm": 33, "633 nm": 33, "650 nm": 33}, "permittivity_at_633_nm": {"ε1": 10, "ε2": 6.7}, "dip_in_reflectance": {"wavelength_nm": 580, "reflectance_percent": 33}, "interband_ε2": {"0.5 eV": 3.4, "0.75 eV": 4.0, "1 eV": 4.8, "1.25 eV": 7.1, "1.5 eV": 7.0, "2 eV": 6.4, "3 eV": 7.2, "5 eV": 12}, "colour_CIELAB": {"L*": 64, "a*": 1, "b*": -3, "C*": 3}, "sunlight_absorbed_by_an_opaque_piece_percent": 65, "daylight_through_a_10_nm_film_percent": 49, "width_of_hyperbolic_range_eV": 0.0, "absorption_of_a_small_sphere_in_water_um2_per_um3": {"400 to 700 nm": 5.7, "700 to 1350 nm": 3.0}, "mean_interband_ε2_from_800_to_2500_nm": 5.3}, "ground_state": {"method": "r²SCAN", "program": "dft", "energy_above_hull_meV_per_atom": 27, "magnetic_order": "none"}, "notes_on_the_results": {"notes": ["In this method it is a semimetal, whose few free carriers depend on how the Fermi level is smeared. Their plasma energy comes out about 0.7 eV (0.7 across c and 0.6 along c), which is too rough to count as a value, and the plasmon gets none either.", "Up to 8 eV, the mean ε₂ of the transitions between bands has local peaks of 8.0 at 1.7 eV and 21 at 4.0 eV. It is already over 1 at 0.3 eV, the lowest energy that is looked at, so no onset is given.", "At 633 nm, depending on the polarisation, it reflects 31% across c and 38% along c, a contrast of 7 points.", "The absorption of a small sphere of it in water has no strong, clear peak between 0.5 and 5 eV, but rises to 43 μm² per μm³ by 5 eV. The sphere's plasmon needs ε₁ near −3.5 and a small ε₂.", "From 4.37 eV to 4.60 eV, ε₁ is negative for one polarisation and positive for another. But to count as hyperbolic it has to be larger in size than ε₂ in both, and no such range is 0.05 eV wide. Within that stretch it comes nearest at 4.54 eV, where ε is −1.1 + 17i across c and 1.4 + 20i along c.", "The remaining notes are on the crystal's structure and ground state.", "The crystal lies 27 meV per atom above another structure of this formula, a measured one (COD 2310650) in space group I-42d.", "The ground state's bands, in r²SCAN, touch or overlap only slightly, and that functional can close a real gap."]}, "run_times": {"this_property": ["r²SCAN single point with independent-particle optics (4 atoms, 640 k-points, 27 empty bands): 6.9 min on 4 vCPUs (AMD EPYC)."]}}